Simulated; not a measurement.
{"formula": "CuFe2InSe4", "space_group": "I-42m", "property": "band gap and magnetic moments under pressure", "method": {"name": "r²SCAN, from cells of slightly less and more volume with the shape and atoms relaxed, at 0 K", "program": "dft", "known_error": "In our tests of r²SCAN on nine mostly stiff crystals without moments, the gap's dE/d ln V was on average 1.0 eV from the measured one and its dE/dP 7 meV per GPa, though a soft crystal's error per GPa can be many times that, and those tests say nothing of a magnet's slopes."}, "notes": ["The remaining notes are on the crystal's structure and ground state.", "r²SCAN's large moments can open a gap in a chalcogenide or pnictide of Fe, Co or Ni that is really a metal, as FeSe is, though a real gap may also be over twice as wide.", "r²SCAN can choose the wrong magnetic order, or give one to a crystal that really has none."], "caution": "Some of these results are doubtful; see the notes after them.", "values": {"gap_slope_with_pressure_meV_per_GPa": -14.0, "gap_slope_with_log_volume_eV": 0.85, "least_direct_gap_slope_with_log_volume_eV": 0.32, "log_moment_slope_with_log_volume": 0.31, "hydrostatic_bulk_modulus_GPa": 61.1}, "structure": {"cell": {"a": 5.681, "c": 11.637}, "sites": [["Cu", "2a", 0, 0, 0], ["Fe", "4d", 0, 0.5, 0.25], ["In", "2b", 0, 0, 0.5], ["Se", "8i", 0.2344, 0.2344, 0.1293]], "relaxed_in": "r²SCAN", "starting_structure": "a calculated one from the Materials Project"}, "ground_state": {"method": "r²SCAN", "program": "dft", "energy_above_hull_meV_per_atom": 55, "band_gap_eV": 0.19, "magnetic_order": "antiferromagnetic"}, "notes_on_the_results": {"notes": ["With 1% less and more volume (steps of 0.01 in ln V), and the shape and atoms relaxed, in the same magnetic order, the pressure changes by +0.62 and −0.60 GPa, which is a bulk modulus of 61.1 GPa. Each 1% of volume changes a by 0.35% and c by 0.30%.", "The r²SCAN gap changes by −9 meV when squeezed and by +8 meV when stretched, so dE/d ln V is 0.85 eV and dE/dP is −14.0 meV per GPa.", "The least direct gap changes by −3 meV when squeezed and by +3 meV when stretched, so its dE/d ln V is 0.32 eV and its dE/dP is −5.2 meV per GPa.", "The integral of the spin density's size, which is 0.90 μB per atom, changes by −0.31% when squeezed and by +0.30% when stretched, so d ln m/d ln V is 0.31.", "A slope of under 1 eV in the volume is within the method's error, so even its sign is unsure."]}, "run_times": {"this_property": ["r²SCAN relaxation in a fixed cell, 5 runs (8 atoms, 200 k-points, spin-polarised): from 20 s (1 step) to 66 s (3 steps) on 16 vCPUs, summing to 2.7 min.", "r²SCAN single point with band energies, 3 runs (8 atoms, 200 k-points, bands at 98 k-points, spin-polarised): 21 to 47 s each on 16 vCPUs, summing to 1.9 min.", "Together these used 74 vCPU-minutes."]}}